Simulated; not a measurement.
{"formula": "Cs3Sb2Br9", "space_group": "P-3m1", "property": "the gap in a hybrid that is tuned to an exact condition in this crystal", "method": {"name": "an optimally tuned hybrid, starting from the crystal as relaxed in r²SCAN+rVV10", "program": "Our DFT code; Quantum ESPRESSO 7.5 and the patched development version 8.0dev_s227 for the tuning; Wannier90 4.0.3", "run_in": "an optimally tuned hybrid with spin–orbit coupling", "in_general": "It is a PBE-based variant of Wing et al.'s hybrid (arXiv:2012.03278). Exact exchange has a share 1/ε∞ at long range. At short range it is tuned until removing an electron from a valence Wannier function costs its level's depth. Elements beyond Ni bring spin–orbit coupling. On 16 simple solids' measured cells, ours missed measured gaps by 0.13 eV on average, 0.4 at worst, allowing for omitted zero-point motion. Quantum ESPRESSO gives the energies, Wannier90 the function, pydefect the images' term and our DFT code the bands. Our own scripts find the share and the function's level and spread, and take spin–orbit coupling and off-mesh edges from a simpler hybrid.", "caveats": ["With r²SCAN's permittivity in place of a hybrid's, this version's gaps lay 0.1 eV under the published method's on average in 16 solids, and 0.3 eV under at most."]}, "notes": ["The crystal as relaxed in r²SCAN+rVV10 was calculated, with no atom moved, in a hybrid based on PBE whose share of exact exchange changes smoothly with the distance between electrons, from one value to another, and is half-way at 1.3 Å. That distance, set by a range parameter of 0.2 per bohr, is held fixed. Quantum ESPRESSO and Wannier90 tuned the share, and our DFT code gave the bands.", "The share at short range was tuned on a Wannier function of the topmost isolated valence bands (27 per formula unit), the one whose mean level was highest in a first trial. Its centre is at Br, and its spread is 1.99 Å²."], "structure": {"cell": {"a": 7.829, "c": 9.668}, "sites": [["Cs", "1a", 0, 0, 0], ["Cs", "2d", "1/3", "2/3", 0.3305], ["Sb", "2d", "1/3", "2/3", 0.8087], ["Br", "3e", 0.5, 0, 0], ["Br", "6i", 0.1676, 0.8324, 0.6602]], "relaxed_in": "r²SCAN+rVV10", "starting_structure": "a measured one from the Crystallography Open Database"}, "values": {"band_gap_by_the_optimally_tuned_hybrid_in_eV": 3.01, "excess_of_the_least_direct_gap_over_the_band_gap_by_the_optimally_tuned_hybrid_in_eV": 0.06, "tuned_share_of_exact_exchange_at_short_range_in_%": 39.9, "spread_of_the_Wannier_function_that_it's_tuned_on_in_Å²": 1.99}, "notes_on_the_results": {"notes": ["At long range the share is 23.4%, the inverse of the electronic permittivity, which by perturbation theory in r²SCAN is 4.27, the mean of the principal values 4.22, 4.29 and 4.29.", "In exact theory, taking an electron out of the highest filled level costs just that level's depth. A solid's bands are too spread out to show whether a hybrid obeys this, so it is asked of the function. In a cell of 42 atoms, with 0.42 eV added for the hole's periodic images, taking the electron out cost 0.26 eV more than the depth at a share of 29%, and within 0.01 eV of the depth at a share of 40%. A straight line through those gives the tuned share, 39.9%. An error of a tenth in the images' term would move that by 1.8 points.", "Band gap in the tuned hybrid, with spin–orbit coupling: 3.01 eV, indirect, from Γ to A. The least direct gap is 3.06 eV, at Γ. Without the coupling the band gap is 3.18 eV, and direct. The change that the coupling makes was found on a coarser k-mesh."]}, "run_times": {"this_calculation": ["Our DFT code, r²SCAN DFPT permittivity and Born charges with their ground state (14 atoms, 36 k-points, 36-point k-mesh for the density and further k-points of its own for the field's response): 20 s on 16 vCPUs (AMD EPYC).", "pydefect, image-charge correction: 2 s on 4 vCPUs (AMD EPYC).", "Our DFT code, PBE-based global hybrid single point with band energies, 2 runs (14 atoms): 51 s (9 k-points, bands at 3 k-points) and 86 s (18 k-points, bands at 2 k-points) on 16 vCPUs.", "Our DFT code, range-separated hybrid single point, 2 runs (14 atoms): 49 s (18 k-points) and 71 s (9 k-points) on 16 vCPUs.", "Our DFT code, r²SCAN+SOC single point with band energies (14 atoms, 18 k-points, with a search for the band edges over many further k-points): 10 s on 16 vCPUs (AMD EPYC).", "Our DFT code, PBE-based global hybrid+SOC single point with band energies (14 atoms, 9 k-points, bands at 1 k-point): 2.7 min on 32 vCPUs (AMD EPYC)."]}}